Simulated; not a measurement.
{"formula": "MnPd4PtAs", "space_group": "P4/mmm", "property": "magnetic ground state among collinear orders", "method": {"name": "r²SCAN", "program": "dft", "known_error": "On metals of V to Ni other than oxides and halides in our tests, it told rightly whether a magnet has a net moment or is an antiferromagnet in 82 of 96, made strong magnets' net moments 14% too large on average, and gave moments to 13 of 22 that have no magnetic order. Its competing phases and elements may have used any of our builds. Put on one zero, their energies agreed within 0.13 meV per atom in nine of ten, but about one magnetic run in fifty ended in another state."}, "notes": ["The moments are spins alone, and a site's is that within a sphere whose radius is about 0.4 of its atom's shortest bond.", "The values with spin–orbit coupling rest on a further run, with no atom moved and the spins started along c. All the others leave it out.", "The polarisation is averaged over about 0.1 eV.", "Moments that are too large can reverse the polarisation's sign, as they do in iron.", "In our tests r²SCAN made most magnetic metals' net moments too large, a few by over half. A weak moment can be several times too large, and even a large one may not be real."], "caution": "Some of these results are doubtful; see the notes after them.", "values": {"magnetic_order": "ferromagnetic", "kind_of_order_is_decided_in_this_method": true, "net_moment_μB_per_formula_unit": 4.57, "magnetisation_T": 0.49, "site_moments_μB": {"Mn": 4.24, "Pd": 0.06, "Pt": 0.14}, "spin_polarisation_at_fermi_level_percent": 39, "with_spin_orbit": {"sizes_of_spin_moments_μB": {"Mn": 4.23}, "net_spin_moment_μB_per_formula_unit": 4.53}, "without_it_on_the_same_k_points": {"sizes_of_spin_moments_μB": {"Mn": 4.23}, "net_spin_moment_μB_per_formula_unit": 4.54}, "list_of_orders": [{"order": "parallel spins", "energy_meV_per_magnetic_atom": 0}, {"order": "spins opposed in none of the Mn–Mn pairs at 3.95 Å and half at 6.99 Å", "energy_meV_per_magnetic_atom": 9.4}, {"order": "spins opposed in half of the Mn–Mn pairs at 3.95 Å and all at 6.99 Å", "energy_meV_per_magnetic_atom": 18.7}, {"order": "spins opposed in none of the Mn–Mn pairs at 3.95 Å and all at 6.99 Å", "energy_meV_per_magnetic_atom": 23}, {"order": "spins opposed in all of the Mn–Mn pairs at 3.95 Å and none at 6.99 Å", "energy_meV_per_magnetic_atom": 58}]}, "structure": {"cell": {"a": 3.953, "c": 6.989}, "sites": [["Mn", "1a", 0, 0, 0], ["Pd", "4i", 0, 0.5, 0.2824], ["Pt", "1c", 0.5, 0.5, 0], ["As", "1d", 0.5, 0.5, 0.5]], "relaxed_in": "r²SCAN", "starting_structure": "a calculated one from the Open Quantum Materials Database"}, "ground_state": {"method": "r²SCAN", "program": "dft", "energy_above_hull_meV_per_atom": 0}, "notes_on_the_results": {"notes": ["By their coarse meshes of k-points, the list's energies can be several meV off.", "This is the lowest state found from seven collinear starts. The list's distances and energies, per Mn, are from rougher runs with fewer k-points, on the structure relaxed from parallel spins. With the two compared states relaxed and with the full k-points, the best other state of short period (spins opposed in half of the pairs at 3.95 Å and all at 6.99 Å) lies 25 meV per Mn higher. An order that turns over less often, as with two layers up and two down, or unevenly, as with one spin in four, lies closer to parallel spins, at +16.1 meV per Mn with the full k-points, but isn't counted as the best other state. The list leaves out further states, from +26 up."]}}